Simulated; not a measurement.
{"formula": "YbPd2Si", "space_group": "Pnma", "property": "relaxed structure and formation energy", "method": {"name": "r²SCAN", "program": "our DFT code", "known_error": "On alloys and other crystals with few anions or none in our tests, it missed measured formation enthalpies by 0.05 eV per atom and volumes by 1.5% on average. Its competing phases and elements may have used any of our builds. Put on one zero, their energies agreed within 0.13 meV per atom in nine of ten, but about one magnetic run in fifty ended in another state."}, "notes": ["A learned potential took the relaxation's first steps, and DFT finished it. No distortion of lower symmetry was looked for, except any that an order of spins or orbitals brings, so the crystal may be unstable against one.", "The values with spin–orbit coupling rest on a further run, with no atom moved and the spins started along c. All the others leave it out. In our tests on six compounds, our DFT code and VASP differed by 0.01 eV per atom on average in the coupling's effect on the formation energy.", "The hull is built from a list of measured and predicted phases of these elements, in the same method. Most of those were relaxed by a learned potential and then loosely by DFT, which in a few left the potential's cell as it was.", "In our tests the cohesive energies of 22 transition metals missed by 0.4 eV per atom on average, and a compound carries its elements' errors in proportion.", "The states at the Fermi level are averaged over about 0.1 eV.", "The formation energy is relative to fcc Yb, fcc Pd (ferromagnetic in r²SCAN, unlike the real metal; the moments lower that metal by about 10 meV per Pd atom) and diamond Si.", "Our list of phases has no other structure of this formula, so none was compared.", "r²SCAN binds trivalent Yb too weakly, by about 0.6 eV for each Yb atom beyond its usual error, and divalent YbCl₂ by 0.4, in our tests against measurement. It also puts Yb's filled 4f levels too high, which narrows the gap of a compound of divalent Yb or closes it."], "caution": "Some of these results are doubtful; see the notes after them.", "values": {"formation_energy_eV_per_atom": -0.925, "energy_above_hull_meV_per_atom": 0, "cohesive_energy_eV_per_atom": 4.65, "band_gap_eV": 0.0, "states_at_fermi_level_per_eV_per_atom": 1.39, "unenhanced_sommerfeld_coefficient_mJ_per_K2_per_mol_of_atoms": 3.28, "density_g_per_cm3": 9.9, "volume_Å3_per_atom": 17.36, "magnetic_order": "ferromagnetic", "kind_of_order_is_decided_in_this_method": false, "net_moment_μB_per_formula_unit": 0.36, "formation_energy_with_spin_orbit_eV_per_atom": -0.939, "band_gap_with_spin_orbit_eV": 0.0, "states_at_fermi_level_with_spin_orbit_per_eV_per_atom": 1.71, "dimensions_of_bonding": 3, "is_polar": false, "nearest_neighbours_Å": {"Pd–Si": 2.48, "Yb–Si": 2.94}, "neighbours": {"Yb": "3 Si (1 at 2.94, 1 at 2.95 and 1 at 2.96 Å) and 10 Pd at 2.94 to 3.40 Å", "Pd": "3 Si (1 at 2.48, 1 at 2.49 and 1 at 2.58 Å), 4 Pd (1 at 2.73, 1 at 2.86 and 2 at 3.05 Å) and 5 Yb at 2.94 to 3.40 Å", "Si": "6 Pd (2 at 2.48, 2 at 2.49 and 2 at 2.58 Å) and 3 Yb (1 at 2.94, 1 at 2.95 and 1 at 2.96 Å)"}, "shortest_distances_of_other_pairs_Å": {"Yb–Yb": 3.77, "Si–Si": 3.88}, "lowest_mixture_of_other_formulas": [{"formula": "Yb2Pd6Si", "space_group": "R-3m", "share_of_atoms": 0.45, "formation_energy_eV_per_atom": -0.864, "structure_is_by_analogy": true}, {"formula": "YbPdSi", "space_group": "Pnma", "share_of_atoms": 0.3, "formation_energy_eV_per_atom": -0.927, "structure_is_by_analogy": true}, {"formula": "YbPd2Si2", "space_group": "I4/mmm", "share_of_atoms": 0.25, "formation_energy_eV_per_atom": -0.884, "structure_is_from": "the Materials Project"}], "energy_above_that_mixture_meV_per_atom": -37}, "measured": ["Measured at 298 K: a = 7.178 Å, b = 6.934 Å and c = 5.441 Å (Gribanov et al., Journal of Solid State Chemistry, 2010; COD 1563573). The relaxed volume is 2.6% larger. In the measured cell, the relaxed fractional coordinates put every atom within 0.06 Å of its measured place.", "Measured: volume 16.92 Å³/atom (298 K, diffraction)."], "structure": {"cell": {"a": 7.347, "b": 6.922, "c": 5.464}, "sites": [["Yb", "4c", 0.0255, 0.25, 0.1334], ["Pd", "8d", 0.1728, 0.0529, 0.5996], ["Si", "4c", 0.3758, 0.25, 0.8655]], "relaxed_in": "r²SCAN", "before_relaxation": {"source": "a measured one from the Crystallography Open Database", "space_group": "Pnma", "cell": {"a": 7.178, "b": 6.934, "c": 5.441}, "sites": [["Yb", "4c", 0.0266, 0.25, 0.1399], ["Pd", "8d", 0.179, 0.0516, 0.5937], ["Si", "4c", 0.3779, 0.25, 0.8594]]}}, "notes_on_the_results": {"notes": ["The relaxed crystal is itself among the listed phases, one from the Materials Project, and the Materials Project or the COD lists a sample in its space group.", "The magnetic order is undecided, since the lowest states are too close to rank with confidence. DFT often gives a metal weak moments that the real one lacks, so this one's may not be real.", "Spin–orbit coupling's change in the states at the Fermi level is so large that it may come from a sharp peak in the density of states, and is then unreliable.", "Spin–orbit coupling takes its largest spin moment from 0.37 to 0.24 μB."]}, "run_times": {"relaxation_and_ground_state": ["Our DFT code, r²SCAN single point, 2 runs (16 atoms): 19 s (120 k-points, light settings) and 33 s (36 k-points, spin-polarised) on 4 vCPUs (AMD EPYC).", "Our DFT code, r²SCAN single point, 13 runs (spin-polarised): from 16 s (16 atoms, 120 k-points, light settings) to 81 s (32 atoms, 4×4×4 k-mesh, light settings) on 16 vCPUs (AMD EPYC), summing to 8.8 min.", "Our DFT code, r²SCAN relaxation (16 atoms, 144 k-points, spin-polarised, 9 steps): 7.6 min on 16 vCPUs (AMD EPYC).", "Our DFT code, r²SCAN single point, 2 runs (32 atoms, 64 k-points, spin-polarised, light settings): 2.5 to 51 min each on 16 vCPUs.", "Our DFT code, r²SCAN single point, 2 runs (16 atoms, 336 k-points, spin-polarised): 3.8 to 21 min each on 32 vCPUs (AMD EPYC).", "Our DFT code, r²SCAN single point, with its SCF unconverged (16 atoms, 336 k-points, spin-polarised): 9.7 min on 16 vCPUs (AMD EPYC).", "Our DFT code, r²SCAN single point with band energies (16 atoms, 336 k-points, bands at 170 k-points, spin-polarised): 84 s on 16 vCPUs (AMD EPYC).", "Our DFT code, r²SCAN single point with density of states (16 atoms, 72 k-points, 576-point k-mesh for the density of states, spin-polarised): 25 s on 16 vCPUs (AMD EPYC).", "Our DFT code, r²SCAN+SOC single point with density of states (16 atoms, 72 k-points, 576-point k-mesh for the density of states): 2.1 min on 16 vCPUs (AMD EPYC).", "Together these used 36 vCPU-hours."]}}